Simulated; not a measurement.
{"formula": "FrGeAt3", "space_group": "R3m", "property": "band gap", "method": {"name": "HSE06, without phonons or spin–orbit coupling, but for the values that name the coupling", "program": "dft", "known_error": "We have no test against measurement on compounds of Po or At, and in our tests on 56 of Tl, Pb or Bi, HSE06 without spin–orbit coupling missed the measured gap by 0.5 eV on average, and was usually too wide."}, "notes": ["HSE06's band edges were sought on its k-mesh, at points where the ground state's bands lie at or near their edges, and where its own levels pointed to a narrower gap. So a place that symmetry doesn't fix is usually taken from those bands, and is only rough.", "The change that spin–orbit coupling makes to the gap is from HSE06 made self-consistent with it.", "If this is a halide perovskite, its gap with the coupling is far too narrow: in our tests by 0.5 eV with germanium, and in static cubic cells by 1.1 to 2.1 with tin and 1.5 with lead.", "Coordinates of k are in the reciprocal axes of the conventional cell.", "The remaining notes are on the crystal's structure and ground state.", "Nearly all the compounds of At and Fr from which the hull is built are copies of like elements' compounds, so a missing competing phase is likelier than usual.", "Spin–orbit coupling, left out unless a result names it, is strong in At. In our r²SCAN tests it raised four astatides' formation energies by 0.2 eV per At atom, lowered KAtF₄'s by as much, and narrowed the astatides' gaps by up to 0.9 eV.", "The ground state's two gaps alone don't show whether spin–orbit coupling has inverted the bands."], "caution": "Some of these results are doubtful; see the notes after them.", "values": {"band_gap_eV": 0.88, "gap_type": "indirect, but nearly direct", "valence_top_at": "zone-boundary point k = (0, 0, 1.5)", "conduction_bottom_at": "near k = (0.03, 0.93, 0.5)", "least_direct_gap_eV": 0.89, "least_direct_gap_at": "zone-boundary point k = (0, 0, 1.5)", "band_gap_with_spin_orbit_eV": 0.36, "least_direct_gap_with_spin_orbit_eV": 0.37}, "structure": {"cell": {"a": 8.539, "c": 10.837}, "sites": [["Fr", "3a", 0, 0, 0], ["Ge", "3a", 0, 0, 0.4598], ["At", "9b", 0.1678, 0.8322, 0.3323]], "relaxed_in": "r²SCAN+rVV10", "starting_structure": "a guess, made by putting other elements into another crystal's structure, with its cell estimated from like compounds, by learned potentials and a fit to DFT's volumes"}, "ground_state": {"method": "r²SCAN+rVV10", "program": "dft", "energy_above_hull_meV_per_atom": 0, "band_gap_eV": 0.69, "band_gap_with_spin_orbit_eV": 0.24, "magnetic_order": "none"}, "notes_on_the_results": {"notes": ["At their nearest, the two edges' k-points lie 0.05 Å⁻¹ apart.", "In so narrow a gap the coupling may have inverted the bands, which this calculation doesn't check."]}, "run_times": {"this_property": ["HSE06 single point with band energies (5 atoms, 80 k-points, bands at 2 k-points): 76 s on 16 vCPUs (Intel Xeon).", "HSE06+SOC single point with band energies, 6 runs (5 atoms, 80 k-points): from 61 min (bands at 3 k-points) to 1.9 h (bands at 15 k-points) on 32 vCPUs (Intel Xeon), summing to 9.4 h.", "Together these used 301 vCPU-hours."]}}